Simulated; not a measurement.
{"formula": "Sr2MgSn6", "space_group": "P-3m1", "property": "plasma frequency and Fermi velocity", "method": {"name": "r²SCAN", "program": "The DFT code and BoltzTraP2 26.3.1", "known_error": "In our tests on 28 metals, its plasma frequencies missed the measured ones by 13% in the median and were mostly too high, most of all in the magnets Fe and FeSn, at 1.7 and 2.6 times the measured."}, "notes": ["BoltzTraP2 interpolated the bands from 1838 irreducible k-points. The sums over the Fermi surface are at 300 K, without spin–orbit coupling. The plasma frequency is Drude's, unscreened. All electrons are taken to have one mean free path λ, which isn't calculated. Correlations that make electrons heavier are left out.", "The remaining notes are on the crystal's structure and ground state.", "r²SCAN puts grey tin, the reference for Sn, about 0.1 eV per atom too far below white tin, the metal (against the real difference in Mehl et al., arXiv:2010.07168). So a metal's formation energy can be about 0.1 eV too high for each Sn atom, as our fit to measured intermetallics also finds, with a wide scatter. That changes its energy above the hull only where elemental Sn is a competing phase."], "structure": {"cell": {"a": 6.968, "c": 6.199}, "sites": [["Sr", "2d", "1/3", "2/3", 0.1636], ["Mg", "1a", 0, 0, 0], ["Sn", "6i", 0.1828, 0.8172, 0.6675]], "relaxed_in": "r²SCAN", "starting_structure": "a calculated one from the Alexandria database"}, "values": {"plasma_frequency_eV": 4.91, "rms_fermi_velocity_1e5_m_per_s": 7.99, "resistivity_times_mean_free_path_1e-16_ohm_m2": 17.5, "lowest_plasma_frequency_eV": 3.29, "highest_plasma_frequency_eV": 5.54, "resistivity_times_mean_free_path_along_best_axis_1e-16_ohm_m2": 14.0, "resistivity_times_mean_free_path_along_worst_axis_1e-16_ohm_m2": 34.8}, "ground_state": {"method": "r²SCAN", "program": "dft", "energy_above_hull_meV_per_atom": 54, "magnetic_order": "none"}, "notes_on_the_results": {"notes": ["The plasma frequency is 5.54 eV in the ab plane and 3.29 along c, with a root mean square of 4.91. On their own k-mesh, these sums have 0.42 states per eV and atom at the Fermi level.", "The resistivity times λ is 14.0 × 10⁻¹⁶ Ω m² in the ab plane and 34.8 along c, with a harmonic mean of 17.5."]}, "run_times": {"this_property": ["r²SCAN single point with band energies (9 atoms, 180 k-points, bands at 51 k-points): 20 s on 4 vCPUs (AMD EPYC).", "r²SCAN single point with band energies, 8 runs (9 atoms, 180 k-points): from 10 s (bands at 100 k-points) to 46 s (bands at 1,838 k-points) on 16 vCPUs (AMD EPYC), summing to 2.5 min.", "BoltzTraP2, band interpolation and Boltzmann transport, 5 runs (9 atoms): from 8 s (6 bands, 51 irreducible k-points) to 35 s (6 bands, 1,838 irreducible k-points) on 4 vCPUs (AMD EPYC), summing to 72 s.", "Together these used 47 vCPU-minutes."]}}